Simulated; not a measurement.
{"formula": "Sr2Co2O5", "space_group": "Ima2", "property": "the elastic constants, and the bulk, shear and Young's moduli", "method": {"name": "small strains, starting from the crystal as relaxed in rVV10", "program": "VASP 6.6.1", "run_in": "rVV10", "as_run": ["VASP strained the relaxed crystal, in rVV10."], "in_general": "The cell is strained slightly along each independent direction, its atoms are relaxed, and the elastic constants are read from the stresses, in the ground state's own method and magnetic order. The moduli are Hill's means for a dense polycrystal at 0 K. They say how a perfect crystal gives at first, and nothing of when it yields or breaks. Our DFT code, VASP or ABINIT gives the forces and stresses, and our own scripts fit the constants to them. Outside our DFT code they also relax the atoms, and they correct VASP's stress for its cutoff.", "caveats": ["The ground state's runs didn't search the filling of the open d or f shell, so a state of lower energy, perhaps with a gap, may have been missed."]}, "notes": ["VASP strained the relaxed crystal, in rVV10."], "values": {"bulk_modulus_in_GPa": null, "shear_modulus_in_GPa": null, "Young's_modulus_in_GPa": null}, "structure": {"cell": {"a": 16.363, "b": 5.462, "c": 5.383}, "sites": [["Sr", "8c", 0.1109, 0.0086, 0], ["Co", "4a", 0, 0, 0.497], ["Co", "4b", 0.25, 0.5619, 0.0364], ["O", "4b", 0.25, 0.6104, 0.3951], ["O", "8c", 0.0038, 0.7487, 0.2488], ["O", "8c", 0.143, 0.027, 0.4874]], "relaxed_in": "rVV10", "starting_structure": "a measured one from the Crystallography Open Database"}, "notes_on_the_results": {"notes": ["Stiffness: no result. A strained cell's calculation didn't finish."]}, "run_times": {"this_calculation": ["The learned potential PET-OMat, finite-difference Hessian to precondition DFT's relaxation, 5 runs (18 atoms): 10 to 11 s each on 4 vCPUs (AMD EPYC), summing to 51 s.", "VASP, rVV10 relaxation in a fixed cell for the elastic constants, 3 runs (18 atoms, 11×11×11 k-mesh, spin-polarised): from 5.1 h (5 steps) to 6.2 h (6 steps) on 32 vCPUs (AMD EPYC), summing to 17 h.", "VASP, rVV10 relaxation in a fixed cell for the elastic constants, unfinished (18 atoms, 11×11×11 k-mesh, spin-polarised): 10 h on 32 vCPUs (AMD EPYC).", "Together these used 870 vCPU-hours."]}}